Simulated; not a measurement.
{"property": "core-level binding energies and their shifts (XPS)", "surface": "amorphous HfO₂ with 6.7 OH per nm²", "species": "Sn(NMe2)4 (tetrakis(dimethylamido)tin), after a reaction on the surface. It has become C8H25N4Sn (with H from the slab, bonded to the surface's Hf and O). Within the slab 1 O–H bond opened.", "structure_from": "r²SCAN+rVV10 in our DFT code relaxed it, after a search with a learned potential. That search was for the whole adsorbate and met this product on the way, so other products may lie lower, and the barrier to it wasn't calculated. In that functional it lies at -2.62 eV from the clean slab and the free adsorbate.", "series": ["Core levels of the products of the adsorption of the compounds M(NMe2)4 on amorphous HfO₂ with 6.7 OH per nm², changing the central atom M", "Core levels of the products of the adsorption of Sn(NMe2)4 on hydroxylated amorphous oxides, changing the oxide", "Core levels of the products of the adsorption of Sn(NMe2)4 on hydroxylated HfO₂, changing its form and face"], "slab": "The slab was cut from a glass that the learned potential PET-MAD-S 1.6 quenched from the melt, and that r²SCAN+rVV10 relaxed to zero stress. Its lower part is held, and carries three split water molecules. That potential placed the water, and annealed the slab, and r²SCAN+rVV10 then chose among several forms. Here its cell has 63 O, 28 Hf, 38 H, Sn, 8 C and 4 N in all, on 1.19 nm², which makes 0.84 of the added species per nm². This is one patch of 1.2 nm² of one glass, whose sites differ from each other and from other patches'.", "definition": "A binding energy is the energy that takes one electron out of that atom's core shell, with the other electrons relaxed and the nuclei held, as in the main line of an X-ray photoelectron spectrum (XPS). It counts from the clean face's vacuum level, with the substrate's own lines held where they are on the clean face, as spectra are aligned in practice. A measured spectrum counts from the sample's Fermi level, and so lies several eV lower, so it's the distances between the lines here, the substrate's included, that compare with one. A shift is this line less the other, so that a positive one is a higher binding energy. Its initial-state part is the change in the depth of the shell's Kohn–Sham level without a hole, and its final-state part is the rest, which is negative where the hole is better screened. Satellites, multiplets and vibrations are left out.", "method": "Plane-wave PAW DFT in VASP 6.6.1, in r²SCAN, HSE06 and PBEsol, all on that one structure, with a cutoff of 450 eV, real-space projectors, Gaussian smearing of 0.05 eV, the Γ point, and the Coulomb kernel cut off across the vacuum. The PAW files are O, Hf_sv_GW, H, Sn_d, C and N_GW. Each energy is the difference of two self-consistent total energies, with and without the hole (ΔSCF). The hole is spherical and has no spin, and the rest of the core is frozen. The runs have no spin. The electron leaves the slab. Our own classical correction turns the thin slab, with a hole in every cell, into a thick solid with one hole. It treats the hole as a charge in a layered dielectric (after Komsa and Pasquarello, Phys. Rev. Lett. 110, 095505, 2013), whose permittivity is the slab's own answer to a field in r²SCAN. With a hole the bands' fillings are held, with few or no empty bands, so VASP's warnings of too few bands and of their order are expected. The energy is minimised until a step gains under 3 meV, or for at most 16 steps (twice, if those still gain over 30), in PBEsol from the ground state's orbitals, and then in each other functional from the last one's. That aims at the state which grows out of the ground state, though where the hole pulls an empty level down, electrons can drift into it. Charges are Bader's, from critic2, and count the hole's own. They're only a rough guide to a shift, since a hole makes its atom's basin swell, and the border between two atoms of one element moves easily. So a species' gain of Bader electrons overstates what the hole draws from the slab, most of all where its atom is bonded to the surface. A bond here is a distance within about 0.4 Å of the sum of two covalent radii.", "scale": "The calculation gives only differences, so each functional is made to match one measured line of each element, which no shift depends on: Sn 3d5/2 at 484.9 eV from the Fermi level in white tin (as given by the X-Ray Data Booklet), with HSE06 made to match r²SCAN on SnMe4 gas instead; N 1s at 405.52 eV in NH3 gas (as given by Jana and Herbert, 2023); C 1s at 290.84 eV in CH4 gas (as given by Wang and Chong, 2025); Hf 4f7/2 at 14.2 eV from the Fermi level in hafnium (as given by the X-Ray Data Booklet), with HSE06 made to match r²SCAN on HfCl4 gas instead; O 1s at 539.9 eV in H2O gas (as given by Ozaki et al., 2016). ", "known_errors": "Our lab check was on OH, water and small molecules on oxides, half of them on TiO₂. r²SCAN missed 14 measured shifts between two lines of one element in one sample by 0.30 eV on average, or 11% of their mean size (HSE06 by 0.31 eV and PBEsol by 0.29 eV), and by 1.1 at most, and had the right sign in 14 of the 14 of 0.2 eV or more. It missed 4 distances between lines of unlike elements by 0.34 eV on average, or 0.16% (HSE06 by 0.26 eV and PBEsol by 0.53 eV), and by 0.5 at most. That met our own marks. It had no case like this one, with such a species on this sort of substrate, so these values' errors may be larger. A transition metal's own line in a compound is less sure: r²SCAN missed 6 measured shifts of Ti, Cr, Fe and Co between gases by 0.45 eV on average, or 18% (HSE06 by 0.30 eV). The scale of Sn and Hf is set in a metallic crystal, and carries over to other materials less well. On such scales r²SCAN's binding energies of gases were off from measurements by -0.1 to +0.1 eV for Sn, -1.2 to -0.3 eV for Ti, -1.1 to -0.3 eV for Cr, +0.3 to +0.4 eV for Fe and +0.2 to +0.9 eV for Co (at most 0.3%), and no other element was tested. A distance between such a line and another element's has that error too, and shifts between like compounds should be surer. On the molecules by which we chose the PAW files, r²SCAN's shifts differed on average from those of all-electron PySCF, whose whole core relaxes, by 0.03 eV for Sn (1%; 5 molecules; 0.17 eV in the final-state part alone), 0.04 eV for N (1%; 8 molecules; 0.02 eV in the final-state part alone), 0.05 eV for C (1%; 10 molecules; 0.03 eV in the final-state part alone), 0.04 eV for Hf (2%; 3 molecules; 0.25 eV in the final-state part alone) and 0.03 eV for O (2%; 8 molecules; 0.05 eV in the final-state part alone). In tests on a few insulators and semiconductors, a line moved by 0.03 eV on average and 0.16 at most with the holes twice as far apart, at the same coverage (21 holes, in PBEsol); by 0.03 eV on average and 0.10 at most with a thicker slab (9 holes, in PBEsol); by 0.01 eV on average and 0.08 at most with a finer k-mesh (15 holes, in PBEsol); by 0.03 eV on average and 0.13 at most with a cutoff of 600 eV and exact projectors (9 holes, in r²SCAN). Between our thin slabs of one compound, the distance of the substrate's own lines from each other varies by up to about 0.4 eV (0.7 in SrTiO₃). No shift of a surface species from a free molecule was checked against measurements, and such a one also has the error of the face's vacuum level. The lines are for this coverage, and include the field of the species in the other cells. In three PBEsol tests outside metals, a quarter of the coverage moved a line by 0.14 to 0.37 eV, or 14 to 27% of the species' change to the vacuum level. A line also depends on its structure: bonds 0.02 Å shorter moved one molecule's Hf 4f by 0.22 eV.", "substrate": {"about": "Its own lines are of a hole on one atom near the clean slab's middle, which is only 6 Å under its outermost atoms, moved by their initial-state shifts to the mean of that element's atoms there.", "binding_energy_eV": {"Hf 4f7/2": {"r²SCAN": 20.53, "HSE06": 20.5, "PBEsol": 20.19}, "O 1s": {"r²SCAN": 534.35, "HSE06": 534.35, "PBEsol": 534.51}}, "standard_deviation_of_those_atoms'_levels_in_r²SCAN_eV": {"Hf": 0.2, "O": 0.3}, "electronic_permittivity_in_the_slab's_middle_in_r²SCAN": 4.4, "change_of_the_vacuum_level_from_the_clean_face's_in_r²SCAN_eV": -0.47}, "lines": [{"line": "Sn 3d5/2", "atom": "Sn1", "which_is": "Sn in C8H25N4Sn, bonded to 4 N, and to 2 O of the surface", "atoms_like_it_with_itself": 1, "bond_lengths_ang": {"N": [2.07, 2.15, 2.21, 2.28], "surface O": [2.15, 2.17]}, "height_over_the_clean_face's_outermost_heavy_atom_ang": 0.3, "binding_energy_eV": {"r²SCAN": 491.13, "HSE06": 491.31, "PBEsol": 490.86}, "shifts": [{"from": "free Sn(NMe2)4's Sn bonded to 4 N", "eV": {"r²SCAN": -0.34, "HSE06": -0.28, "PBEsol": -0.47}, "initial-state_part_in_r²SCAN_eV": 0.55, "final-state_part_in_r²SCAN_eV": -0.89}], "in_r²SCAN": {"bader_charge_without_and_with_the_hole_e": [2.3, 2.52], "species'_gain_of_bader_electrons_with_the_hole": 0.23, "correction_for_the_hole's_images_already_included_eV": 3.01}}, {"line": "N 1s", "atom": "N2", "which_is": "N in C8H25N4Sn, bonded to 2 C and Sn, and to Hf of the surface", "atoms_like_it_with_itself": 1, "bond_lengths_ang": {"C": [1.47, 1.48], "Sn": [2.21], "surface Hf": [2.44]}, "height_over_the_clean_face's_outermost_heavy_atom_ang": -0.7, "binding_energy_eV": {"r²SCAN": 402.69, "HSE06": 402.81, "PBEsol": 402.79}, "shifts": [{"from": "free Sn(NMe2)4's N bonded to 2 C and Sn", "eV": {"r²SCAN": -0.69, "HSE06": -0.63, "PBEsol": -0.75}, "initial-state_part_in_r²SCAN_eV": 0.49, "final-state_part_in_r²SCAN_eV": -1.18}], "in_r²SCAN": {"bader_charge_without_and_with_the_hole_e": [-1.24, -1.18], "species'_gain_of_bader_electrons_with_the_hole": 0.19, "correction_for_the_hole's_images_already_included_eV": 2.92}}, {"line": "C 1s", "atom": "C3", "which_is": "C in C8H25N4Sn, bonded to 3 H and N", "atoms_like_it_with_itself": 8, "bond_lengths_ang": {"H": [1.09, 1.1, 1.1], "N": [1.44]}, "height_over_the_clean_face's_outermost_heavy_atom_ang": 2.9, "binding_energy_eV": {"r²SCAN": 290.39, "HSE06": 290.47, "PBEsol": 290.32}, "shifts": [{"from": "free Sn(NMe2)4's C bonded to 3 H and N", "eV": {"r²SCAN": -0.58, "HSE06": -0.51, "PBEsol": -0.63}, "initial-state_part_in_r²SCAN_eV": 0.25, "final-state_part_in_r²SCAN_eV": -0.83}], "in_r²SCAN": {"bader_charge_without_and_with_the_hole_e": [0.35, -0.72], "species'_gain_of_bader_electrons_with_the_hole": 0.12, "range_of_the_like_atoms'_initial-state_shifts_from_this_one_eV": [-0.17, 0.44], "correction_for_the_hole's_images_already_included_eV": 3.31}}, {"line": "N 1s", "atom": "N4", "which_is": "N in C8H25N4Sn, bonded to 2 C and Sn", "atoms_like_it_with_itself": 1, "bond_lengths_ang": {"C": [1.44, 1.44], "Sn": [2.07]}, "height_over_the_clean_face's_outermost_heavy_atom_ang": 2.2, "binding_energy_eV": {"r²SCAN": 402.48, "HSE06": 402.58, "PBEsol": 402.58}, "shifts": [{"from": "free Sn(NMe2)4's N bonded to 2 C and Sn", "eV": {"r²SCAN": -0.9, "HSE06": -0.86, "PBEsol": -0.96}, "initial-state_part_in_r²SCAN_eV": -0.12, "final-state_part_in_r²SCAN_eV": -0.78}], "in_r²SCAN": {"bader_charge_without_and_with_the_hole_e": [-1.32, -1.2], "species'_gain_of_bader_electrons_with_the_hole": 0.15, "correction_for_the_hole's_images_already_included_eV": 3.22}}, {"line": "N 1s", "atom": "N5", "which_is": "N in C8H25N4Sn, bonded to 2 C and Sn", "atoms_like_it_with_itself": 1, "bond_lengths_ang": {"C": [1.45, 1.46], "Sn": [2.15]}, "hydrogen_bonds": ["accepted from O, 1.89 Å from the H"], "height_over_the_clean_face's_outermost_heavy_atom_ang": 0.5, "binding_energy_eV": {"r²SCAN": 402.82, "HSE06": 402.91, "PBEsol": 402.93}, "shifts": [{"from": "free Sn(NMe2)4's N bonded to 2 C and Sn", "eV": {"r²SCAN": -0.56, "HSE06": -0.53, "PBEsol": -0.61}, "initial-state_part_in_r²SCAN_eV": 0.42, "final-state_part_in_r²SCAN_eV": -0.98}], "in_r²SCAN": {"bader_charge_without_and_with_the_hole_e": [-1.25, -1.19], "species'_gain_of_bader_electrons_with_the_hole": 0.16, "correction_for_the_hole's_images_already_included_eV": 3.03}}, {"line": "N 1s", "atom": "N6", "which_is": "N in C8H25N4Sn, bonded to H, 2 C and Sn", "atoms_like_it_with_itself": 1, "bond_lengths_ang": {"H": [1.04], "C": [1.46, 1.47], "Sn": [2.28]}, "hydrogen_bonds": ["donated to O, 1.70 Å from the H"], "height_over_the_clean_face's_outermost_heavy_atom_ang": 0.7, "binding_energy_eV": {"r²SCAN": 404.44, "HSE06": 404.53, "PBEsol": 404.46}, "shifts": [{"from": "free Sn(NMe2)4's N bonded to 2 C and Sn", "eV": {"r²SCAN": 1.06, "HSE06": 1.09, "PBEsol": 0.92}, "initial-state_part_in_r²SCAN_eV": 1.64, "final-state_part_in_r²SCAN_eV": -0.58}], "in_r²SCAN": {"bader_charge_without_and_with_the_hole_e": [-1.24, -1.23], "species'_gain_of_bader_electrons_with_the_hole": 0.16, "correction_for_the_hole's_images_already_included_eV": 3.03}}, {"line": "Hf 4f7/2", "atom": "Hf7", "which_is": "surface Hf bonded to 6 O, and to N of the species", "atoms_like_it_with_itself": 1, "bond_lengths_ang": {"O": [2.05, 2.08, 2.13, 2.15, 2.21, 2.22], "species N": [2.44]}, "height_over_the_clean_face's_outermost_heavy_atom_ang": -3.0, "binding_energy_eV": {"r²SCAN": 20.92, "HSE06": 20.95, "PBEsol": 20.52}, "shifts": [{"from": "the substrate's own line", "eV": {"r²SCAN": 0.4, "HSE06": 0.45, "PBEsol": 0.34}, "initial-state_part_in_r²SCAN_eV": 0.41, "final-state_part_in_r²SCAN_eV": -0.01}], "in_r²SCAN": {"bader_charge_without_and_with_the_hole_e": [2.66, 2.78], "correction_for_the_hole's_images_already_included_eV": 2.69}}, {"line": "O 1s", "atom": "O8", "which_is": "surface O bonded to H and Hf, and to Sn of the species", "atoms_like_it_with_itself": 2, "bond_lengths_ang": {"H": [0.97], "Hf": [2.15], "species Sn": [2.15]}, "hydrogen_bonds": ["donated to O, 2.21 Å from the H"], "height_over_the_clean_face's_outermost_heavy_atom_ang": -1.7, "binding_energy_eV": {"r²SCAN": 536.21, "HSE06": 536.21, "PBEsol": 536.13}, "shifts": [{"from": "the substrate's own line", "eV": {"r²SCAN": 1.87, "HSE06": 1.86, "PBEsol": 1.62}, "initial-state_part_in_r²SCAN_eV": 1.08, "final-state_part_in_r²SCAN_eV": 0.79}], "in_r²SCAN": {"bader_charge_without_and_with_the_hole_e": [-1.34, null], "range_of_the_like_atoms'_initial-state_shifts_from_this_one_eV": [0.0, 0.06], "correction_for_the_hole's_images_already_included_eV": 2.81}}, {"line": "O 1s", "atom": "O9", "which_is": "surface O bonded to 2 Hf", "atoms_like_it_with_itself": 1, "bond_lengths_ang": {"Hf": [2.0, 2.02]}, "hydrogen_bonds": ["accepted from N, 1.70 Å from the H"], "height_over_the_clean_face's_outermost_heavy_atom_ang": -1.4, "binding_energy_eV": {"r²SCAN": 534.2, "HSE06": 534.18, "PBEsol": 534.34}, "shifts": [{"from": "the substrate's own line", "eV": {"r²SCAN": -0.15, "HSE06": -0.17, "PBEsol": -0.17}, "initial-state_part_in_r²SCAN_eV": -0.19, "final-state_part_in_r²SCAN_eV": 0.04}], "in_r²SCAN": {"bader_charge_without_and_with_the_hole_e": [-1.26, -0.76], "correction_for_the_hole's_images_already_included_eV": 2.75}}], "agreement_of_the_functionals": {"shifts_whose_sign_they_agree_on": 9, "shifts_whose_sign_they_disagree_on": 0, "their_mean_span": "0.13 eV, or 18% of the shifts' mean size"}, "clean_face's_top_atoms'_binding_energies_in_r²SCAN_eV": ["O bonded to H and 2 Hf, 2.6 Å deep: 535.39", "O bonded to H and 2 Hf, 1.3 Å deep: 536.52", "Hf bonded to 6 O, 3.3 Å deep: 20.79", "O bonded to H and Hf, 1.5 Å deep: 535.20", "Hf bonded to 7 O, 3.3 Å deep: 20.74", "O bonded to 3 Hf, 3.4 Å deep: 534.43", "O bonded to 4 Hf, 3.5 Å deep: 533.94", "O bonded to 4 Hf, 3.2 Å deep: 534.44"], "structure": {"about": "In Å, with z along the outward normal. The atoms with lines are numbered, and the rest of the species and the slab's nearest atoms follow.", "cell_ang": [[11.045, 0.0, 0.0], [-0.301, 10.819, 0.0], [0.0, 0.0, 27.0]], "atoms": ["Sn1 0.00 0.00 0.00", "N2 1.58 -1.14 -1.05", "C3 -0.09 -1.77 2.60", "N4 0.42 -0.59 1.94", "N5 0.63 2.05 0.18", "N6 -2.16 0.63 0.37", "Hf7 1.05 -0.52 -3.35", "O8 -0.30 0.54 -2.06", "O9 -3.40 -0.72 -1.67", "H -2.62 0.07 -0.38", "C 1.55 -0.05 2.64", "H 2.32 -0.82 2.84", "H 1.27 0.37 3.62", "H 2.03 0.74 2.07", "H -0.92 -2.21 2.05", "H -0.47 -1.53 3.61", "H 0.68 -2.54 2.73", "C -2.56 2.01 0.09", "C -2.71 0.17 1.65", "H -2.15 2.33 -0.86", "H -2.21 2.69 0.87", "H -3.65 2.07 0.02", "H -3.78 0.41 1.70", "H -2.58 -0.90 1.73", "H -2.20 0.65 2.48", "C 2.89 -0.72 -0.51", "C 1.52 -2.59 -0.82", "H 3.07 0.34 -0.65", "H 2.96 -0.96 0.56", "H 3.70 -1.25 -1.02", "H 2.45 -3.05 -1.20", "H 0.71 -3.06 -1.37", "H 1.46 -2.83 0.25", "C 0.36 2.71 1.45", "C 1.92 2.48 -0.32", "H -0.43 2.20 2.00", "H 0.05 3.75 1.29", "H 1.24 2.73 2.11", "H 2.12 2.06 -1.31", "H 2.76 2.22 0.34", "H 1.94 3.58 -0.43", "H -0.46 1.47 -2.23", "H -0.09 3.11 -1.21", "H -0.71 -2.53 -0.12", "Hf -2.31 -2.34 -2.12", "Hf -4.43 -0.34 -3.36", "O 3.08 -0.30 -3.25", "O 0.38 -0.31 -5.31", "O -0.52 -1.91 -2.99", "O -1.24 -1.75 -0.32", "O 1.90 -2.45 -4.00", "O 1.50 1.59 -3.89", "O -3.41 3.75 -2.13", "H -0.59 -2.33 -3.93", "H -4.14 4.02 -1.56", "O -3.19 -1.92 -3.93", "O -1.52 -4.33 -1.18", "O -0.20 3.65 -2.04", "H -4.73 -2.99 -1.29", "O 3.20 3.37 -3.42", "O -5.64 -2.12 -3.00", "O -4.03 -3.59 -1.62", "Hf 1.18 3.81 -3.63", "O -5.42 1.49 -2.95", "O -0.16 5.58 -3.74"]}, "run_times": ["the ground state of a slab in VASP, in PBEsol and then r²SCAN and then HSE06, with its answer to a field (142 atoms): 3,249 s on 16 vCPUs (AMD EPYC).", "a core hole of a slab in VASP, in PBEsol and then r²SCAN and then HSE06, 9 runs (142 atoms): 1,362 to 2,085 s each on 16 vCPUs (AMD EPYC, Intel Xeon)."]}